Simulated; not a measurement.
{"formula": "LaNiIn4", "space_group": "Cmcm", "property": "phonon spectrum", "method": {"name": "harmonic phonons by finite displacements in r²SCAN", "program": "The DFT code for the forces and phonopy 4.13 for the interpolation, with our own scripts for the force constants and sums", "known_error": "In our tests on crystals that r²SCAN makes metals without moments, the entropy at 298 K was typically 2% from the measured one and at worst 13% too low (13 crystals), the highest optical frequency at Γ, without any longitudinal shift, typically 4% and at worst 14% (14), and the zone's boundary wasn't tested."}, "notes": ["The force constants are from frozen waves at 12 distinct wavevectors, on a superlattice that is at least 14 Å across.", "The k-mesh stands for a supercell 43 Å across, and not the 48 or more that we aim at in a metal, to keep within our limits on one calculation's memory and time.", "The electrons are smeared by 0.15 eV, which weakens any anomaly that comes from the Fermi surface.", "The sums over the modes are given whether or not the crystal survives to each temperature, and leave out anharmonicity, thermal expansion and the electrons' part.", "The k-points can move a metal's low modes far: in our tests a denser mesh raised one by half in one metal, and made a large imaginary one real in another.", "An instability that the Fermi surface causes between the calculated wavevectors could be missed, as could a weak one to a uniform strain.", "The Debye temperature is that of a Debye spectrum with the same mean frequency, and can lie far from the usual one, which rests on the sound waves.", "The dispersion's lines are in the reciprocal axes of the conventional cell, and run from Γ up to the wave that doubles the primitive cell. A point with * is interpolated, which is least sure for the lowest branches, and can make a real mode imaginary.", "Wavevectors q are in the reciprocal axes of the conventional cell. After ≡ comes the shortest equivalent one."], "structure": {"cell": {"a": 4.497, "b": 16.949, "c": 7.24}, "sites": [["La", "4c", 0, 0.3831, 0.25], ["Ni", "4c", 0, 0.7263, 0.25], ["In", "4a", 0, 0, 0], ["In", "4c", 0, 0.5768, 0.25], ["In", "8f", 0, 0.1899, 0.0495]], "relaxed_in": "r²SCAN", "starting_structure": "a measured one from the Crystallography Open Database"}, "values": {"has_imaginary_modes": false, "highest_frequency_cm-1": 217, "optical_frequencies_at_gamma_cm-1": [55, 57, 63, 67, 69, 72, 80, 81, 84, 88, 91, 94, 94, 101, 101, 102, 108, 110, 112, 117, 118, 119, 122, 125, 131, 153, 158, 168, 177, 194, 199, 207, 216], "frequencies_at_zone_boundary_cm-1": {"q = (1, 0, 0) ≡ (0, 1, 0)": [32, 36, 40, 42, 65, 67, 68, 69, 72, 80, 80, 82, 83, 83, 90, 91, 93, 93, 102, 107, 116, 119, 120, 122, 124, 128, 131, 136, 153, 155, 168, 174, 193, 198, 211, 217], "q = (0, 0, 1/2)": [41, 41, 53, 53, 64, 64, 68, 68, 75, 75, 80, 80, 85, 85, 92, 92, 99, 99, 106, 106, 110, 110, 115, 115, 126, 126, 139, 139, 142, 142, 161, 161, 204, 204, 213, 213], "q = (1/2, 1/2, 0)": [44, 56, 62, 68, 70, 71, 72, 74, 74, 78, 80, 83, 84, 85, 87, 90, 95, 106, 106, 115, 115, 119, 120, 126, 130, 134, 135, 135, 147, 150, 178, 180, 195, 195, 212, 212], "q = (1, 0, 1/2) ≡ (0, 1, 1/2)": [46, 46, 59, 59, 60, 60, 66, 66, 76, 76, 86, 86, 89, 89, 90, 90, 94, 94, 105, 105, 106, 106, 127, 127, 129, 129, 134, 134, 142, 142, 160, 160, 204, 204, 213, 213], "q = (1/2, 1/2, 1/2)": [54, 54, 60, 60, 68, 68, 71, 71, 76, 76, 79, 79, 88, 88, 94, 94, 104, 104, 109, 109, 116, 116, 124, 124, 133, 133, 135, 135, 150, 150, 165, 165, 207, 207, 209, 209]}, "dispersion_cm-1": {"(ζ, 0, 0)": {"ζ = 0": [0, 0, 0, 55, 57, 63, 67, 69, 72, 80, 81, 84, 88, 91, 94, 94, 101, 101, 102, 108, 110, 112, 117, 118, 119, 122, 125, 131, 153, 158, 168, 177, 194, 199, 207, 216], "ζ = 1/2*": [44, 56, 62, 68, 69, 72, 73, 74, 74, 78, 78, 83, 84, 85, 89, 93, 93, 105, 108, 113, 114, 117, 120, 129, 130, 132, 134, 137, 147, 150, 179, 179, 195, 195, 211, 212], "ζ = 1": [32, 36, 40, 42, 65, 67, 68, 69, 72, 80, 80, 82, 83, 83, 90, 91, 93, 93, 102, 107, 116, 119, 120, 122, 124, 128, 131, 136, 153, 155, 168, 174, 193, 198, 211, 217]}, "(0, ζ, 0)": {"ζ = 0": [0, 0, 0, 55, 57, 63, 67, 69, 72, 80, 81, 84, 88, 91, 94, 94, 101, 101, 102, 108, 110, 112, 117, 118, 119, 122, 125, 131, 153, 158, 168, 177, 194, 199, 207, 216], "ζ = 1/2*": [19, 23, 36, 46, 56, 63, 66, 69, 78, 79, 79, 84, 86, 90, 91, 93, 94, 97, 102, 108, 109, 119, 119, 121, 124, 125, 130, 130, 153, 157, 168, 176, 193, 199, 209, 216], "ζ = 1": [32, 36, 40, 42, 65, 67, 68, 69, 72, 80, 80, 82, 83, 83, 90, 91, 93, 93, 102, 107, 116, 119, 120, 122, 124, 128, 131, 136, 153, 155, 168, 174, 193, 198, 211, 217]}, "(0, 0, ζ)": {"ζ = 0": [0, 0, 0, 55, 57, 63, 67, 69, 72, 80, 81, 84, 88, 91, 94, 94, 101, 101, 102, 108, 110, 112, 117, 118, 119, 122, 125, 131, 153, 158, 168, 177, 194, 199, 207, 216], "ζ = 1/4*": [23, 28, 40, 54, 61, 63, 69, 70, 73, 75, 77, 85, 89, 89, 94, 95, 98, 100, 104, 107, 108, 111, 113, 117, 125, 128, 128, 129, 152, 155, 163, 166, 198, 205, 208, 215], "ζ = 1/2": [41, 41, 53, 53, 64, 64, 68, 68, 75, 75, 80, 80, 85, 85, 92, 92, 99, 99, 106, 106, 110, 110, 115, 115, 126, 126, 139, 139, 142, 142, 161, 161, 204, 204, 213, 213]}}, "density_of_states": {"bin_width_cm-1": 20, "percent_of_modes": [0, 2, 8, 19, 18, 15, 15, 5, 6, 3, 9]}, "mean_frequency_cm-1": 111, "mean_frequency_by_element_cm-1": {"La": 97, "Ni": 159, "In": 103}, "debye_temperature_of_the_mean_frequency_K": 214, "widest_gap_cm-1": 13, "branch_groups": [{"branches": 32, "range_cm-1": [0, 180], "kinetic_energy_percent": {"In": 71, "La": 19, "Ni": 11}}, {"branches": 4, "range_cm-1": [193, 217], "kinetic_energy_percent": {"Ni": 65, "In": 35}}], "zero_point_energy_meV_per_atom": 20.7, "vibrational_free_energy_meV_per_atom": {"50 K": 20, "100 K": 13, "200 K": -14, "298 K": -54, "600 K": -218, "1000 K": -496}, "vibrational_entropy_J_per_K_mol_atoms": {"50 K": 6.8, "100 K": 18.2, "200 K": 33.4, "298 K": 43.0, "600 K": 60.2, "1000 K": 72.9}, "isochoric_heat_capacity_J_per_K_mol_atoms": {"50 K": 12.2, "100 K": 19.9, "200 K": 23.5, "298 K": 24.3, "600 K": 24.8, "1000 K": 24.9}, "isochoric_specific_heat_at_298_K_J_per_g_K": 0.222, "mean_on_site_force_constant_N_per_m": {"La": 84, "Ni": 96, "In": 83}, "rms_displacement_along_one_axis_at_298_K_Å": {"La": 0.093, "Ni": 0.094, "In": 0.1}, "rms_displacement_along_one_axis_at_0_K_Å": {"La": 0.038, "Ni": 0.046, "In": 0.041}, "rms_displacement_by_axis_at_298_K_Å": {"La": {"a": 0.086, "b": 0.088, "c": 0.104}, "Ni": {"a": 0.097, "b": 0.094, "c": 0.092}, "In": {"a": 0.099, "b": 0.097, "c": 0.105}}}, "ground_state": {"method": "r²SCAN", "program": "dft", "energy_above_hull_meV_per_atom": 0, "magnetic_order": "none"}, "notes_on_the_results": {"notes": ["The zone's boundary is listed only where a wave doubles the cell. The softest mode there has 59% of its kinetic energy on In, 29% on La and 13% on Ni, and moves the atoms mostly along c."]}, "run_times": {"this_property": ["r²SCAN single point (12 atoms, 288 k-points): 93 s on 4 vCPUs (Intel Xeon).", "r²SCAN single point, 103 runs: from 21 s (12 atoms, 288 k-points) to 14 min (72 atoms, 48 k-points) on 16 vCPUs, summing to 4.7 h.", "phonopy, phonon spectrum and thermal properties from given force constants (12 atoms): 2 s on 4 vCPUs (AMD EPYC).", "phonopy, phonon density of states from given force constants (12 atoms): 2 s on 4 vCPUs (AMD EPYC).", "phonopy, phonon dispersion from given force constants (12 atoms): 1 s on 4 vCPUs (AMD EPYC).", "Together these used 75 vCPU-hours."]}}